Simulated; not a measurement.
{"formula": "PdSn2", "space_group": "I4_1/acd", "property": "relaxed structure and ground state", "method": {"name": "AM05", "program": "VASP 6.6.1", "in_general": "The crystal is relaxed with density functional theory in VASP, a plane-wave PAW code, using AM05, a GGA functional, with spin. DFT starts from a learned potential's guess (PET-MAD or PET-OMat) where that lies near the starting structure, and from the starting structure too where the guess goes far. A few collinear magnetic orders are tried wherever a moment survives, and the relaxation keeps the starting symmetry unless such an order lowers it. All this is at 0 K, for perfectly ordered crystals, without zero-point energy, spin–orbit coupling, a Hubbard U or long-range dispersion forces. VASP gives the energies, forces and stresses, and our own optimiser moves the atoms and the cell, with the stress corrected for the finite cutoff."}, "structure": {"origin_choice": 2, "cell": {"a": 6.485, "c": 24.364}, "sites": [["Pd", "16d", 0, 0.25, 0.317], ["Sn", "16e", 0.2467, 0, 0.25], ["Sn", "16f", 0.1584, 0.4084, 0.125]], "relaxed_in": "AM05", "starting_structure": "a measured one from the Crystallography Open Database", "before_relaxation": {"space_group": "I4_1/acd", "origin_choice": 2, "cell": {"a": 6.491, "c": 24.353}, "sites": [["Pd", "16d", 0, 0.25, 0.3167], ["Sn", "16e", 0.2474, 0, 0.25], ["Sn", "16f", 0.1578, 0.4078, 0.125]]}}, "values": {"volume_Å3_per_atom": 21.35, "density_g_per_cm3": 8.91, "formation_energy_eV_per_atom": -0.434, "band_gap_eV": 0.0, "magnetic_order": "none"}, "measured": ["Measured at an unlisted temperature: a = 6.491 Å and c = 24.353 Å (Solid State Sciences 6, 147, 2004; COD 1536200). The relaxed volume is 0.1% smaller. In the measured cell, the relaxed fractional coordinates put every atom within 0.01 Å of its measured place."], "notes_on_the_results": {"notes": ["Relaxed PdSn₂: space group I4_1/acd, 24 atoms in the primitive cell, 21.35 Å³ per atom, 8.91 g/cm³", "Neighbours: Pd has 8 Sn (2 at 2.80, 4 at 2.82 and 2 at 2.83 Å) and 1 Pd at 2.83 Å. Sn1 has 4 Pd (2 at 2.80 and 2 at 2.83 Å) and 6 Sn (2 at 3.16 and 4 at 3.24 Å). Sn2 has 4 Pd at 2.82 Å and 3 Sn (1 at 2.91 and 2 at 3.16 Å).", "Formation energy: −0.434 eV per atom, from fcc Pd (space group Fm-3m) and grey Sn (space group Fd-3m).", "Magnetism: no moments. No lower state came from starting with parallel spins.", "Band gap (AM05): none, so it is a metal. The density of states at the Fermi level, averaged over about 0.1 eV, is 0.38 per eV per atom."]}, "run_times": {"this_calculation": ["The learned potential PET-MAD, first guess at the structure, which DFT may not use (24 atoms): 11 s on 4 vCPUs (AMD EPYC).", "VASP, AM05 single point, 4 runs (24 atoms): from 85 s (9 k-points, spin-polarised, light settings) to 4.1 min (100 k-points) on 32 vCPUs, summing to 12 min.", "The learned potential PET-OMat, finite-difference Hessian to precondition DFT's relaxation (24 atoms): 8 s on 4 vCPUs (Intel Xeon).", "VASP, AM05 relaxation (24 atoms, 75 k-points, 5 steps): 11 min on 32 vCPUs (Intel Xeon).", "VASP, AM05 single point with band energies (24 atoms, 100 k-points, bands at 49 k-points): 20 min on 32 vCPUs (AMD EPYC).", "Together these used 23 vCPU-hours."]}}